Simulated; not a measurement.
{"formula": "SrTe3", "space_group": "Pnma", "property": "Bader charges", "method": {"name": "r²SCAN+rVV10, with Bader's analysis of the density", "program": "our DFT code", "known_error": "In our tests on over 100 crystals, our DFT code's and VASP's mean charges of an element differed by 0.01 e in the median, and by about 0.3 e at most, in perchlorates, where our DFT code's match a calculation with all the electrons."}, "notes": ["Sites are numbered by element in the order of the structure's list, and are given only where an element's atoms differ by 0.05 e or more.", "A Bader charge is not an oxidation state: in a salt it's usually smaller, and in an alloy it also counts how the atoms share the space.", "Our own script averages the atoms' charges, and gives any maximum of the density on a bond between two like atoms of a non-metal or metalloid to those atoms.", "The values leave out spin–orbit coupling.", "The remaining notes are on the crystal's structure and ground state.", "Without spin–orbit coupling, a narrow gap in r²SCAN+rVV10 of a compound of Sb, Te, Hg or Tl can be too wide as well as too narrow."], "caution": "The crystal's structure or ground state is in some doubt; see the notes after the results.", "structure": {"cell": {"a": 8.19, "b": 8.173, "c": 8.887}, "sites": [["Sr", "4c", 0.0697, 0.25, 0.1212], ["Te", "4c", 0.0909, 0.25, 0.7402], ["Te", "8d", 0.2399, 0.0034, 0.3852]], "relaxed_in": "r²SCAN+rVV10", "starting_structure": "a calculated one from the Alexandria database"}, "values": {"mean_charges_e": {"Sr": 1.47, "Te": -0.49}, "charges_of_unlike_sites_e": {"Te1": -0.05, "Te2": -0.71}, "mean_basin_volumes_Å3": {"Sr": 21.3, "Te": 42.5}}, "ground_state": {"method": "r²SCAN+rVV10", "program": "our DFT code", "energy_above_hull_meV_per_atom": 101, "magnetic_order": "none"}, "notes_on_the_results": {"notes": ["The remaining notes are on the crystal's structure and ground state.", "Another structure of this formula, one built by analogy with a form of BaTe₃, in space group P4/mbm, lies 18 meV per atom below the crystal."]}, "run_times": {"this_property": ["Our DFT code, r²SCAN+rVV10 single point with Bader charges (16 atoms, 72 k-points): 20 s on 16 vCPUs (Intel Xeon)."]}}